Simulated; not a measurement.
{"formula": "PtCu15Zn4", "space_group": "P4/mmm", "property": "Bader charges", "method": {"name": "r²SCAN, with Bader's analysis of the density", "program": "our DFT code", "known_error": "In our tests on over 100 crystals, our DFT code's and VASP's mean charges of an element differed by 0.01 e in the median, and by about 0.3 e at most, in perchlorates, where our DFT code's match a calculation with all the electrons."}, "notes": ["Sites are numbered by element in the order of the structure's list, and are given only where an element's atoms differ by 0.05 e or more.", "A Bader charge is not an oxidation state: in a salt it's usually smaller, and in an alloy it also counts how the atoms share the space.", "Our own script averages the atoms' charges, and gives any maximum of the density on a bond between two like atoms of a non-metal or metalloid to those atoms.", "Electrons between the atoms, as in an electride, count as an atom's unless the density has a maximum there.", "The values leave out spin–orbit coupling."], "values": {"mean_charges_e": {"Pt": -0.72, "Cu": -0.01, "Zn": 0.24}, "charges_of_unlike_sites_e": {"Cu1": 0.23, "Cu2": -0.08, "Cu3": -0.07, "Cu4": -0.08, "Cu5": 0.07, "Cu6": -0.08}, "mean_basin_volumes_Å3": {"Pt": 17.6, "Cu": 11.8, "Zn": 11.7}}, "structure": {"cell": {"a": 3.649, "c": 18.078}, "sites": [["Pt", "1a", 0, 0, 0], ["Cu", "1c", 0.5, 0.5, 0], ["Cu", "2e", 0, 0.5, 0.5], ["Cu", "2h", 0.5, 0.5, 0.2032], ["Cu", "2h", 0.5, 0.5, 0.4013], ["Cu", "4i", 0, 0.5, 0.1032], ["Cu", "4i", 0, 0.5, 0.3015], ["Zn", "2g", 0, 0, 0.2011], ["Zn", "2g", 0, 0, 0.4004]], "relaxed_in": "r²SCAN", "starting_structure": "a calculated one from the Alexandria database"}, "ground_state": {"method": "r²SCAN", "program": "our DFT code", "energy_above_hull_meV_per_atom": 22, "magnetic_order": "none"}, "run_times": {"this_property": ["Our DFT code, r²SCAN single point with Bader charges (20 atoms, 900 k-points): 92 s on 16 vCPUs (Intel Xeon)."]}}